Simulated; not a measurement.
{"formula": "Li4CeO4", "space_group": "Cmcm", "property": "refractive index and optical absorption", "method": {"name": "r²SCAN by independent particles, moved to HSE06's gap, without excitons, local fields, phonons or spin–orbit coupling", "program": "dft", "known_error": "In our tests on 54 crystals with direct gaps over 1.2 eV, it missed the refractive index measured below the gap by 3% on average, while Abbe numbers were about a quarter too high, and absorption near the edge was often only half the measured."}, "notes": ["r²SCAN misplaces the f levels of Ce, so the transitions from or to them are unreliable.", "The onsets share the error of HSE06's gap. In our three tests on gaps that end in an empty f level, HSE06 without spin–orbit coupling lay 0 to 1.1 eV above the measured optical gap.", "Coordinates of k are in the reciprocal axes of the conventional cell.", "The remaining notes are on the crystal's structure and ground state.", "The gap in r²SCAN is typically 20 to 30% too narrow, by our tests."], "caution": "Some of these results are doubtful; see the notes after them.", "structure": {"cell": {"a": 8.421, "b": 6.644, "c": 6.884}, "sites": [["Li", "8e", 0.1532, 0, 0], ["Li", "8g", 0.1439, 0.2408, 0.25], ["Ce", "4c", 0, 0.6289, 0.25], ["O", "8f", 0, 0.2345, 0.0303], ["O", "8g", 0.2388, 0.5003, 0.25]], "relaxed_in": "r²SCAN", "starting_structure": "a calculated one from the Alexandria database"}, "values": {"refractive_index_at_long_wavelengths": 1.91, "electronic_permittivity": 3.65, "refractive_index_at_589_nm": 1.97, "refractive_index_at_589_nm_by_polarisation": {"along a": 2.01, "along b": 1.92, "along c": 1.98}, "birefringence_at_long_wavelengths": 0.082, "birefringence_at_589_nm": 0.087, "abbe_number": 18, "onset_of_direct_absorption_at_1_per_μm_eV": 3.92, "onset_above_band_gap_eV": 0.22, "onset_of_direct_absorption_at_10_per_μm_eV": 4.04, "direct_absorption_at_589_nm_per_μm": 0, "efficiency_of_an_ideal_solar_cell_0.5_μm_thick_by_direct_absorption_percent": 0.3}, "ground_state": {"method": "r²SCAN", "program": "dft", "energy_above_hull_meV_per_atom": 49, "magnetic_order": "none"}, "notes_on_the_results": {"notes": ["Every transition is moved up by 1.54 eV, which makes the least direct gap 3.70 eV, as in HSE06. That is also its band gap.", "The transition across r²SCAN's least direct gap, at the zone-boundary point k = (1, 0, 0), is weak: its Kane energy 2|p|²/m is 0.04 eV, as a mean over polarisations (0.00 along a, 0.00 along b and 0.11 along c). No transition at that point up to 3.0 eV higher has a mean Kane energy of 1 eV.", "Some polarisation reaches 1 per μm at 3.72 eV, and at 4.01 eV all of them do, a spread of 0.29 eV. By axis, it is first reached at 3.93 eV along a, 4.01 eV along b and 3.72 eV along c.", "Up to 11 eV, the mean ε₂, smoothed by 0.1 eV, has peaks of 3.9 at 4.6 eV, 0.59 at 7.6 eV and 5.3 at 10.4 eV.", "Spin–orbit coupling, which is left out, narrows the least direct gap by 0.08 eV, and may move the onsets by as much."]}, "run_times": {"this_property": ["HSE06 single point (18 atoms, 64 k-points): 46 s on 16 vCPUs (AMD EPYC).", "r²SCAN single point with independent-particle optics (18 atoms, 108 k-points, 118 bands, k·p interpolation between the k-points): 39 s on 4 vCPUs (AMD EPYC).", "r²SCAN single point with independent-particle optics (18 atoms, 108 k-points, 1 k-point for the optics, 49 empty bands): 23 s on 4 vCPUs (Intel Xeon).", "Together these used 16 vCPU-minutes."]}}